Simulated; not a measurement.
{"formula": "ThNbN3", "space_group": "Cmcm", "property": "spin–orbit splittings at the band edges", "method": {"name": "r²SCAN with spin–orbit coupling", "program": "dft", "known_error": "In our tests on 11 semiconductors with no atom heavier than tellurium, r²SCAN's split-off energies were typically 5% under the measured ones (in Carrier and Wei, arXiv:cond-mat/0403409), while its gaps are usually too narrow, and its spin splittings have had only one test against measurement (Sakano et al., arXiv:1205.3005)."}, "notes": ["The bands, and so the gap, were made self-consistent with spin–orbit coupling, with no atom moved.", "The crystal has an inversion, which with time reversal keeps every level twofold, so no band's spins are split.", "Coordinates of k are in the reciprocal axes of the conventional cell.", "The remaining notes are on the crystal's structure and ground state.", "The gap in r²SCAN is typically 20 to 30% too narrow, by our tests."], "caution": "The crystal's structure or ground state is in some doubt; see the notes after the results.", "structure": {"cell": {"a": 3.666, "b": 13.453, "c": 6.075}, "sites": [["Th", "4c", 0, 0.1758, 0.25], ["Nb", "4c", 0, 0.4302, 0.25], ["N", "4c", 0, 0.9927, 0.25], ["N", "8f", 0, 0.3367, 0.0136]], "relaxed_in": "r²SCAN", "starting_structure": "a calculated one from the Open Quantum Materials Database"}, "values": {"r²SCAN_gap_without_the_coupling_eV": 1.36, "r²SCAN_gap_with_the_coupling_eV": 1.38, "valence_top_at": "zone-boundary point k = (0, 1, 0)", "conduction_bottom_at": "Γ", "valence_spin_splitting_meV": 0, "valence_spin_splitting_coefficient_α_eV_Å": 0, "conduction_spin_splitting_meV": 0, "conduction_spin_splitting_coefficient_α_eV_Å": 0}, "ground_state": {"method": "r²SCAN", "program": "dft", "energy_above_hull_meV_per_atom": 48, "magnetic_order": "none"}, "notes_on_the_results": {"notes": ["Without the coupling, neither edge is a threefold level that lies clear of the other bands, so no split-off energy is given.", "The remaining notes are on the crystal's structure and ground state.", "The crystal lies 48 meV per atom above another structure of this formula, one built by analogy with a form of ThTaN₃, in space group Pmn2_1."]}, "run_times": {"this_property": ["r²SCAN+SOC single point with band energies (10 atoms, 60 k-points, with a search for the band edges over many further k-points): 6 s on 16 vCPUs (AMD EPYC)."]}}